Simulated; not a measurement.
{"formula": "Al2TeS2", "space_group": "I4_1md", "property": "phonon spectrum", "method": {"name": "harmonic phonons by finite displacements in r²SCAN+rVV10", "program": "The DFT code for the forces and phonopy 4.13 for the interpolation, with our own scripts for the force constants and sums", "known_error": "In our tests of r²SCAN on insulators without moments, the highest optical frequency at Γ, without any longitudinal shift, was typically 1.3% from the measured one (91 crystals) and the entropy at 298 K 1.2% (62), with nine in ten within about 6 and 4%, but one soft polar mode was 30% too low."}, "notes": ["The force constants are from frozen waves at 4 distinct wavevectors, on a superlattice that is at least 14 Å across.", "The LO–TO splitting is from Born charges and ε∞ found by perturbation theory with r²SCAN.", "The optical frequencies at Γ are without the shift of the longitudinal modes.", "The sums over the modes are given whether or not the crystal survives to each temperature, and leave out anharmonicity and thermal expansion.", "An instability between the calculated wavevectors could be missed, as could a weak one to a uniform strain.", "The Debye temperature is that of a Debye spectrum with the same mean frequency, and can lie far from the usual one, which rests on the sound waves.", "The dispersion's lines are in the reciprocal axes of the conventional cell, and run from Γ up to the wave that doubles the primitive cell. A point with * is interpolated, which is least sure for the lowest branches, and can make a real mode imaginary. At ζ = 0 the longitudinal modes have their shift for that direction.", "Wavevectors q are in the reciprocal axes of the conventional cell.", "The values leave out spin–orbit coupling.", "The remaining notes are on the crystal's structure and ground state.", "The gap in r²SCAN+rVV10 is typically 20 to 30% too narrow, by our tests."], "structure": {"cell": {"a": 7.061, "c": 10.098}, "sites": [["Al", "8b", 0, 0.2178, 0], ["Te", "4a", 0, 0, 0.5903], ["S", "8b", 0, 0.2592, 0.2234]], "relaxed_in": "r²SCAN+rVV10", "starting_structure": "a calculated one, made by putting other elements into a structure from the Materials Project or the Crystallography Open Database and relaxing it with the learned potential PET-OMat"}, "values": {"has_imaginary_modes": false, "highest_frequency_cm-1": 503, "optical_frequencies_at_gamma_cm-1": [62, 62, 89, 92, 92, 93, 146, 146, 149, 175, 244, 244, 244, 268, 319, 336, 337, 359, 359, 406, 406, 406, 438, 438, 444, 447, 483], "highest_longitudinal_frequency_at_gamma_cm-1": 503, "frequencies_at_zone_boundary_cm-1": {"q = (1/2, 0, 1/2)": [43, 49, 55, 57, 70, 90, 94, 108, 125, 155, 155, 165, 194, 212, 235, 236, 276, 306, 334, 336, 363, 390, 407, 408, 419, 433, 438, 444, 452, 485], "q = (1/2, 1/2, 0)": [45, 45, 62, 62, 87, 87, 103, 103, 142, 142, 168, 168, 197, 197, 229, 229, 285, 285, 336, 336, 387, 387, 414, 414, 429, 429, 433, 433, 465, 465], "q = (0, 0, 1)": [48, 48, 57, 57, 79, 79, 108, 108, 147, 147, 171, 171, 216, 216, 227, 227, 291, 291, 334, 334, 366, 366, 406, 406, 422, 422, 445, 445, 465, 465]}, "dispersion_cm-1": {"(ζ, 0, 0)": {"ζ = 0": [0, 0, 0, 62, 63, 89, 92, 93, 93, 146, 146, 149, 175, 244, 244, 244, 268, 319, 336, 337, 359, 400, 406, 406, 411, 438, 444, 447, 459, 483], "ζ = 1/2*": [48, 51, 52, 55, 74, 96, 103, 113, 117, 149, 156, 167, 174, 221, 236, 236, 278, 306, 335, 336, 363, 389, 407, 409, 422, 433, 437, 446, 465, 469], "ζ = 1": [48, 48, 57, 57, 79, 79, 108, 108, 147, 147, 171, 171, 216, 216, 227, 227, 291, 291, 334, 334, 366, 366, 406, 406, 422, 422, 445, 445, 465, 465]}, "(ζ, ζ, 0)": {"ζ = 0": [0, 0, 0, 62, 63, 89, 92, 93, 93, 146, 146, 149, 175, 244, 244, 244, 268, 319, 336, 337, 359, 400, 406, 406, 411, 438, 444, 447, 459, 483], "ζ = 1/4*": [39, 41, 49, 64, 72, 86, 95, 96, 118, 150, 158, 160, 166, 230, 231, 243, 274, 308, 336, 337, 373, 392, 407, 412, 418, 430, 440, 448, 459, 474], "ζ = 1/2": [45, 45, 62, 62, 87, 87, 103, 103, 142, 142, 168, 168, 197, 197, 229, 229, 285, 285, 336, 336, 387, 387, 414, 414, 429, 429, 433, 433, 465, 465]}, "(0, 0, ζ)": {"ζ = 0": [0, 0, 0, 62, 62, 89, 92, 92, 93, 146, 146, 152, 175, 244, 244, 244, 271, 319, 336, 337, 359, 359, 406, 406, 434, 438, 438, 444, 447, 503], "ζ = 1/2*": [35, 35, 61, 61, 61, 82, 101, 101, 111, 156, 156, 171, 176, 237, 237, 237, 274, 314, 335, 336, 363, 363, 404, 404, 431, 431, 435, 439, 460, 489], "ζ = 1": [48, 48, 57, 57, 79, 79, 108, 108, 147, 147, 171, 171, 216, 216, 227, 227, 291, 291, 334, 334, 366, 366, 406, 406, 422, 422, 445, 445, 465, 465]}}, "density_of_states": {"bin_width_cm-1": 25, "percent_of_modes": [0, 6, 9, 7, 6, 4, 9, 2, 3, 7, 1, 4, 2, 7, 3, 4, 10, 10, 5, 2]}, "mean_frequency_cm-1": 251, "mean_frequency_by_element_cm-1": {"Al": 311, "Te": 93, "S": 270}, "debye_temperature_of_the_mean_frequency_K": 482, "widest_gap_cm-1": 23, "branch_groups": [{"branches": 16, "range_cm-1": [0, 245], "kinetic_energy_percent": {"S": 38, "Te": 36, "Al": 26}}, {"branches": 2, "range_cm-1": [268, 319], "kinetic_energy_percent": {"S": 59, "Al": 35}}, {"branches": 2, "range_cm-1": [334, 337], "kinetic_energy_percent": {"Al": 50, "S": 50}}, {"branches": 10, "range_cm-1": [359, 503], "kinetic_energy_percent": {"Al": 61, "S": 38}}], "zero_point_energy_meV_per_atom": 46.7, "vibrational_free_energy_meV_per_atom": {"50 K": 46, "100 K": 43, "200 K": 27, "298 K": 3, "600 K": -112, "1000 K": -322}, "vibrational_entropy_J_per_K_mol_atoms": {"50 K": 3.7, "100 K": 9.5, "200 K": 19.9, "298 K": 27.9, "600 K": 44.0, "1000 K": 56.4}, "isochoric_heat_capacity_J_per_K_mol_atoms": {"50 K": 5.9, "100 K": 11.4, "200 K": 18.5, "298 K": 21.5, "600 K": 24.0, "1000 K": 24.6}, "isochoric_specific_heat_at_298_K_J_per_g_K": 0.437, "mean_on_site_force_constant_N_per_m": {"Al": 183, "Te": 105, "S": 168}, "rms_displacement_along_one_axis_at_298_K_Å": {"Al": 0.105, "Te": 0.125, "S": 0.103}, "rms_displacement_along_one_axis_at_0_K_Å": {"Al": 0.054, "Te": 0.045, "S": 0.052}, "rms_displacement_by_axis_at_298_K_Å": {"Al": {"c": 0.105, "perpendicular to c": 0.105}, "Te": {"c": 0.111, "perpendicular to c": 0.131}, "S": {"c": 0.102, "perpendicular to c": 0.103}}}, "ground_state": {"method": "r²SCAN+rVV10", "program": "dft", "energy_above_hull_meV_per_atom": 0, "magnetic_order": "none"}, "notes_on_the_results": {"notes": ["The zone's boundary is listed only where a wave doubles the cell. The softest mode there has 76% of its kinetic energy on Te, 13% on S and 11% on Al, and moves the atoms mostly perpendicular to c. Te moves furthest."]}, "run_times": {"this_property": ["r²SCAN+rVV10 single point, 11 runs (10 atoms, 4×4×4 k-mesh): 12 to 22 s each on 4 vCPUs (AMD EPYC), summing to 3.4 min.", "r²SCAN+rVV10 single point, 31 runs (20 atoms, 32 k-points): 8 to 19 s each on 16 vCPUs, summing to 5.9 min.", "r²SCAN DFPT permittivity and Born charges with their ground state (10 atoms, 75 k-points, further k-points of its own for the field's response): 16 s on 16 vCPUs (AMD EPYC).", "phonopy, phonon spectrum and thermal properties from given force constants (10 atoms): 2 s on 4 vCPUs (AMD EPYC).", "phonopy, phonon density of states from given force constants (10 atoms): 2 s on 4 vCPUs (AMD EPYC).", "phonopy, phonon dispersion from given force constants (10 atoms): 1 s on 4 vCPUs (AMD EPYC).", "Together these used 1.9 vCPU-hours."]}}